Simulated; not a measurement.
{"property": "capture of carriers at a defect's level", "host": "fluorite CaF₂", "formula": "CaF2", "space_group": "Fm-3m", "defect": "Na on a site of Ca", "symbol": "Na_Ca", "level": "(0/-1)", "series": ["Capture at the levels of Na_Ca in fluorite CaF₂", "Capture at the (0/-1) level of Na_Ca in fluorite CaF₂, alone and with a neighbouring defect", "Capture at the (0/-1) level of defects on a site of Ca in fluorite CaF₂", "Capture at the (0/-1) level of Na on a cation's site, in several hosts"], "method": "Every value is calculated by DFT, and not measured, in our plane-wave PAW DFT code. Each is under its method's name: the screened hybrid HSE06; DD-r²SCAN, which is r²SCAN with a share of 1/ε∞ = 0.456 of unscreened exact exchange; the middle-range hybrid HISS; or plain r²SCAN, whose gap is too narrow. The cell has 120 sites, on r²SCAN's lattice, with one mean-value k-point and smooth cutoffs centred on 510 eV (HSE06 and HISS) and 570 eV (DD-r²SCAN and r²SCAN). Each charge's start came from a search of many sites, shapes and spins in r²SCAN and HSE06, on an earlier build. HSE06 relaxed those starts. To find two states that a downhill path joins, one charge's structure is then given the other charge and relaxed. Each method relaxed both states at those spins, and followed each along the line through the minima, with closed shells kept unpolarised. Lower electronic states were searched for at both minima's structures, and not at the other points. The points take a looser SCF tolerance than the default, which moved a test's energy by under 0.2 meV. Where the carrier leaves its orbital on the defect, the difference of the two curves is extended as a straight line. Levels have Kumagai and Oba's correction (Phys. Rev. B 89, 195205), and count from that method's own band edges. The ions beyond the cell are added, as a second vibration that a point charge displaces, to the relaxation energies, Huang–Rhys factors, light, barriers and cross-sections. Cross-sections follow Alkauskas, Yan and Van de Walle (Phys. Rev. B 90, 075202), on each method's anharmonic curves. All take HSE06's electron–phonon coupling with the bands within 26 meV of the edge, uncorrected for the cell's charge, and a point charge's Sommerfeld factor at HSE06's harmonic mean mass. That analysis is by our own code. There is no spin–orbit coupling, dispersion term, vibrational entropy or narrowing of the gap by vibrations.", "lab_check": {"result": "This kind missed most of the marks that were set before it was compared with measurements. Only its levels passed. The figures are HSE06's, mostly for Si, Ge and GaN, and no gate oxide or silicon nitride was checked.", "levels": "Passed in HSE06 and DD-r²SCAN, and missed in the other two. 55 of 57 were found, and missed by 0.13 eV on average (10% of the gap), and by up to 0.67. DD-r²SCAN's missed by 0.13, HISS's by 0.18 and r²SCAN's by 0.28. Differences within a host missed by 0.14 eV, which is 90% of their mean size, though those over 0.2 eV had the right sign in 93% of pairs. The only three in oxides (Ga₂O₃ and ZnO) were all about 0.4 eV too shallow (34 to 71% of their depth). HSE06's gaps of GaN and AlN are 8% too narrow, and the other hybrids' 5 to 16% too wide. Oxides' gaps may be further off.", "relaxation_energies": "Missed. 20 were too large by 0.17 eV on average (53% of the measured mean), as an offset and not a factor, and the other hybrids' were larger still. In GaN about 0.07 eV of that comes from how the measured ones are defined. Changes within a host were good to 28%, and those over 0.1 eV had the right sign in 96% of pairs. Ten phonon energies were 37% too low, largely as they leave out the ions beyond the cell.", "light": "Missed. All 16 energies were too low, by 0.45 eV on average (17%; DD-r²SCAN's missed by 12% and HISS's by 11%) and by up to 1.3 in ZnO, though changes over 0.2 eV within a host all had the right sign. Ten widths in GaN were within 11% on average, but their order was unreliable.", "cross_sections": "Missed badly. 30 of 44 got a value. The 16 that release under three times their relaxation energy were off by a median factor of 10, and by up to 10⁵. The other 14 were off by a median factor of about 6,000, and by up to 10¹⁰ or more, nearly all too low, as were all 7 at attractive centres.", "barriers": "Missed. The cross-sections' own had a value for only 11, which missed by 0.02 eV on average, or as much as their size. Of the 16 classical barriers on the curves, 8 were under 0.1 eV, and the rest were 0.12 to 2.3 eV. So a high barrier or a small cross-section here doesn't show that the real capture is slow."}, "known_error": "A random sample, of 69 levels of 25 defects, was repeated in HSE06 in a cell about twice as large, at one k-point. In gaps over 2 eV the levels moved by 0.3% of the gap on average, the relaxation energies by 1.5% of their mean and the barriers by 5% of theirs. In narrower gaps those were 1.3%, 7% and 27%, the last mostly in a few cases. Cross-sections typically moved under twofold, but at worst by over 10⁵ (in Ge). By the later, fuller set of those repeats, about one in nine distances between the minima, and one in seven Huang–Rhys factors, moved by 10% or more. Searching 26 crossings in all coordinates changed their barriers by about 20% of their mean, and lowered 5 by over 0.1 eV. In a small cell, VASP's HSE06 repeated 172 sums of the two relaxation energies to 0.3% of their mean in the wider gaps, and to 0.5% in the narrower. In one more it ended in another electronic state, and was 55% higher. A barrier that rests on an extended curve is rough. Searching 61 defects again, with three times the random moves, found a lower state at 7 of their 183 stable charges (4%).", "definitions": "Q is the mass-weighted distance along the straight line from the higher charge's minimum (x = 0) to the lower's (x = 1). A charge's relaxation energy is its energy at the other's structure above its own minimum. Its phonon energy is from the cell's curvature along Q about that minimum, and its Huang–Rhys factor counts the phonons in its relaxation. A barrier on the curves is the least classical energy at which the two states meet, with the carrier at its band's edge. Tunnelling or a crossing off the line can make a real activation energy far lower, and a repulsive centre's field adds to it. Marcus's is (released − λ)²/4λ, for the mean relaxation energy λ, where the two are within twofold. A capture is inverted if it releases more than the final charge's relaxation energy. Light's energies are vertical ones, between the level and that band's edge. They're given where they lie in the gap and both charges keep the carrier on the defect, and don't show that it glows. A width is at half height, for a Gaussian. It takes one vibration along the line for all those in the cell, and so is narrower than they would give wherever soft and stiff ones both take part. A cross-section is for direct capture by many phonons alone, into one final structure, and is the coefficient over √(3kT/m), with the density-of-states mass. It leaves out capture through excited or hydrogen-like states, other vibrations, Auger capture and light, so a real one can be far larger. The carrier is taken to be in its band, though many oxides trap holes by themselves. A host's atom between the sites, with an empty site beside it, has sometimes just swung aside by about 1 Å, with its bonds whole. A small v is a vacancy.", "notes_with_values_in_HSE06_unless_they_name_another_method": ["Some of these results are doubtful; see the notes after them."], "band_gap_eV": {"HSE06": 9.44, "DD-r²SCAN": 12.76, "HISS": 10.6, "r²SCAN": 8.03}, "level_above_valence_band_eV": {"HSE06": 1.21, "DD-r²SCAN": 3.23, "HISS": 1.73, "r²SCAN": 0.26}, "distance_between_the_minima_u½Å": {"HSE06": 4.24, "DD-r²SCAN": 4.33, "HISS": 4.29, "r²SCAN": 3.97}, "longest_move_of_an_atom_Å": {"HSE06": 0.45, "DD-r²SCAN": 0.49, "HISS": 0.47, "r²SCAN": 0.41}, "part_of_each_relaxation_energy_from_ions_beyond_the_cell_eV": 0.56, "states": [{"charge": 0, "net_spin_μB": 1, "structure_in_HSE06": "One Na lies on an 8-fold site of Ca, with 8 F at 2.27 to 2.46 Å.", "relaxation_is_a_rough_one_from_an_extended_curve_in": "HSE06 and HISS", "relaxation_energy_eV": {"HSE06": 2.42, "DD-r²SCAN": 2.59, "HISS": 2.26}, "phonon_energy_meV": {"HSE06": 42, "DD-r²SCAN": 48, "HISS": 46}, "Huang_Rhys_factor": {"HSE06": 54.0, "DD-r²SCAN": 51.0, "HISS": 46.0}}, {"charge": -1, "net_spin_μB": 0, "structure_in_HSE06": "One Na lies on an 8-fold site of Ca, with 8 F at 2.44 Å.", "relaxation_energy_eV": {"HSE06": 3.41, "DD-r²SCAN": 3.82, "HISS": 3.67, "r²SCAN": 2.92}, "phonon_energy_meV": {"HSE06": 34, "DD-r²SCAN": 35, "HISS": 35}, "Huang_Rhys_factor": {"HSE06": 93.0, "DD-r²SCAN": 100.0, "HISS": 99.0}}], "electron_capture": {"reaction": "Na_Ca(0) + e⁻ → Na_Ca(-1)", "centre": "neutral", "energy_released_eV": {"HSE06": 8.23, "DD-r²SCAN": 9.53, "HISS": 8.87, "r²SCAN": 7.78}, "Marcus's_barrier_eV": {"HSE06": 2.42, "DD-r²SCAN": "over 2.5", "HISS": "over 2.5"}, "emitted_light_eV": {"HSE06": 4.82, "DD-r²SCAN": 5.71, "HISS": 5.2, "r²SCAN": 4.86}, "its_width_at_0_K_eV": {"HSE06": 0.97, "DD-r²SCAN": 1.05, "HISS": 1.02}, "absorbed_light_that_frees_the_carrier_eV": {"DD-r²SCAN": 12.12}, "doubts_on_the_cross_section": "The coupling along the line is very weak, as it is where symmetry forbids it, so other vibrations, or a band just past the edge, may carry the capture.", "direct_multiphonon_cross_section_at_300_K_cm²": {"HSE06": "under 1e-24", "DD-r²SCAN": "under 1e-24", "HISS": "under 1e-24"}, "in_HSE06": {"coupling_eV_per_u½Å": 0.0006, "coupling_taken_at": "Na_Ca(0)", "Sommerfeld_factor_at_300_K": 1.0}}, "hole_capture": {"reaction": "Na_Ca(-1) + h⁺ → Na_Ca(0)", "centre": "attractive", "energy_released_eV": {"HSE06": 1.21, "DD-r²SCAN": 3.23, "HISS": 1.73, "r²SCAN": 0.26}, "barrier_rests_on_an_extended_curve_in": "HSE06, DD-r²SCAN and HISS", "barrier_on_the_curves_eV": {"HSE06": "0.2 to 0.3, by where the extension begins", "DD-r²SCAN": 0.04, "HISS": 0.05}, "Marcus's_barrier_eV": {"HSE06": 0.25, "DD-r²SCAN": 0.0, "HISS": 0.13}, "emitted_light_eV": {"DD-r²SCAN": 0.65}, "absorbed_light_that_frees_the_carrier_eV": {"HSE06": 4.62, "DD-r²SCAN": 7.05, "HISS": 5.4, "r²SCAN": 3.17}, "no_cross_section": "No usable electron–phonon coupling was obtained."}, "agreement_between_methods": {"the_level_lies": {"in the gap's lower half": "HSE06, DD-r²SCAN, HISS and r²SCAN"}, "the_lower_barrier_on_the_curves_is": {"the hole's": "DD-r²SCAN and HISS"}, "the_electron's_capture_is": {"inverted": "HSE06, DD-r²SCAN and HISS"}, "the_hole's_capture_is": {"not inverted": "HSE06 and HISS", "inverted": "DD-r²SCAN"}, "range_of_λ_among_the_hybrids_as_percent_of_its_mean": 9}, "atoms_in_HSE06": {"orbital_that_takes_the_carrier": "By Löwdin's projections at x = 0.5 and one k-point, which can make like atoms differ, it has 42% on F3 (mostly p) and 42% on F4 (mostly p), and 3% on the half of the atoms that is furthest from the defect.", "bonds_and_near_distances_that_change_most_Å_from_0_to_-1": ["F3–F4 1.94 → 2.82", "Ca4–F4 2.662 → 2.297", "Ca3–F3 2.659 → 2.296", "F3–Ca2 2.662 → 2.300", "Ca1–F4 2.648 → 2.296", "F2–Na1 2.273 → 2.440", "F1–Na1 2.269 → 2.435"], "columns": "atom | place at x = 0, in Å from the defect's middle | move to x = 1, in Å | moments at x = 0 and 1, in μB | Bader charges likewise", "nearest_atoms": ["Na1 | 0.00 0.00 0.00 | -0.18 -0.18 0.00 | 0.00 0.00 | 0.91 0.91", "F1 | 1.26 1.25 1.41 | -0.03 -0.03 -0.01 | 0.00 0.00 | -0.85 -0.85", "F2 | 1.26 1.26 -1.42 | -0.02 -0.03 0.01 | 0.00 0.00 | -0.85 -0.85", "F3 | -1.51 -1.51 -0.97 | -0.07 -0.08 -0.44 | 0.48 0.00 | -0.46 -0.85", "F4 | -1.51 -1.51 0.97 | -0.07 -0.07 0.44 | 0.48 0.00 | -0.46 -0.85", "Ca1 | -2.93 -0.11 2.71 | 0.06 -0.07 -0.02 | 0.00 0.00 | 1.71 1.71", "Ca2 | -0.10 -2.94 -2.71 | -0.08 0.06 0.02 | 0.00 0.00 | 1.71 1.71", "Ca3 | -2.94 -0.10 -2.72 | 0.07 -0.08 0.03 | 0.00 0.00 | 1.71 1.71", "Ca4 | -0.10 -2.94 2.72 | -0.07 0.07 -0.03 | 0.00 0.00 | 1.71 1.71", "F9 | -1.54 -1.54 -3.84 | 0.01 0.01 -0.26 | 0.01 0.00 | -0.85 -0.86"]}, "curves_in_HSE06": {"columns": "x | Q in u½Å | the cell's energy in eV above its own minimum, of Na_Ca(0) | of Na_Ca(-1). Brackets mark a point that the curve leaves out, as one charge's electrons are changing their state there or before it, and a dash one that wasn't obtained.", "points": ["-0.57 | -2.42 | 2.681 | 10.952", "-0.46 | -1.96 | 1.465 | 8.557", "-0.34 | -1.43 | 0.634 | 6.364", "-0.25 | -1.04 | 0.295 | 5.135", "0.00 | 0.00 | 0.000 | 2.850", "0.25 | 1.06 | 0.167 | 1.467", "0.50 | 2.12 | 0.510 | 0.625", "0.75 | 3.18 | (0.737) | 0.154", "1.00 | 4.24 | (0.823) | 0.000", "1.24 | 5.25 | (0.999) | 0.145", "1.48 | 6.28 | (1.457) | 0.612", "1.72 | 7.29 | (2.239) | 1.415", "1.96 | 8.32 | – | 2.615"]}, "host_crystal": {"primitive_cell_Å": ["2.7193 -2.7193 0.0000", "-2.7193 0.0000 -2.7193", "2.7193 2.7193 0.0000"], "supercell_matrix": [[-4, -3, -1], [-2, 2, 1], [-2, -3, -4]], "nearest_image_Å": 12.8, "means_over_directions_in_r²SCAN": {"optical_permittivity": 2.19, "static_permittivity": 7.24, "mean_longitudinal_optical_phonon_meV": 59}, "masses_of_one_band_and_valley_in_HSE06": {"electron": {"density_of_states": 0.55, "harmonic_mean": 0.55}, "hole": {"density_of_states": 3.4, "harmonic_mean": 1.9}}}, "notes_on_the_results": {"notes_with_values_in_HSE06_unless_they_name_another_method": ["In DD-r²SCAN the carrier changes its orbital on the defect between the minima. The curves keep to one orbital, so barriers beyond that change are less sure.", "In r²SCAN the two states didn't keep one localised orbital and their own minima along the line, so there are no curves."]}, "run_times": ["HSE06 relaxation and search for lower electronic states in our DFT code, 3 runs (120 atoms): 17 to 38 s each on one H100.", "HSE06 in our DFT code: both charges' relaxations, the points of both curves, and the searches for lower electronic states (120 atoms): 193 s on one H100.", "HSE06 relaxation of the perfect supercell, and band edges in the primitive cell, in our DFT code (120 atoms): 10 s on one H100.", "HSE06 electron–phonon couplings with the band edges in our DFT code (120 atoms): 141 s on one H100.", "DD-r²SCAN in our DFT code: both charges' relaxations, the points of both curves, and the searches for lower electronic states (120 atoms): 315 s on one H100.", "DD-r²SCAN relaxation of the perfect supercell, and band edges in the primitive cell, in our DFT code (120 atoms): 18 s on one H100.", "HISS in our DFT code: both charges' relaxations, the points of both curves, and the searches for lower electronic states (120 atoms): 177 s on one H100.", "HISS relaxation of the perfect supercell, and band edges in the primitive cell, in our DFT code (120 atoms): 21 s on one H100.", "r²SCAN in our DFT code: both charges' relaxations, the points of both curves, and the searches for lower electronic states (120 atoms): 465 s on 32 vCPUs (Intel Xeon 6975P-C).", "r²SCAN relaxation of the perfect supercell, and band edges in the primitive cell, in our DFT code (120 atoms): 43 s on 32 vCPUs (Intel Xeon)."]}